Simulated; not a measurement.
{"formula": "Sc14ZrAl", "space_group": "Amm2", "property": "magnetic ground state among collinear orders", "method": {"name": "r²SCAN", "program": "dft", "known_error": "On metals with no moment on V to Ni or in an f shell in our tests, it told rightly whether a magnet has a net moment or is an antiferromagnet in 4 of 7, gave moments to 7 of 18 that have no magnetic order, and made weak magnets' moments several times too large. Its competing phases and elements may have used any of our builds. Put on one zero, their energies agreed within 0.13 meV per atom in nine of ten, but about one magnetic run in fifty ended in another state."}, "notes": ["The moments are spins alone, and a site's is that within a sphere whose radius is about 0.4 of its atom's shortest bond.", "A label such as Sc2 counts that element's sites, in the structure's order."], "caution": "Some of these results are doubtful; see the notes after them.", "values": {"magnetic_order": "ferrimagnetic", "kind_of_order_is_decided_in_this_method": false, "net_moment_μB_per_formula_unit": 1.42, "magnetisation_T": 0.043, "site_moments_μB": {"Sc2": 0.18, "Sc3": 0.33, "Sc4": -0.23, "Sc5": 0.35, "Sc6": -0.24, "Sc7": 0.03, "Zr": 0.12}, "spin_polarisation_at_fermi_level_percent": -14, "list_of_orders": [{"order": "the ground state's order (spins opposed in none of the Sc2–Sc5 pairs at 3.16 Å, all of the Sc3–Sc6 pairs at 3.21 Å and none of the Sc3–Sc3 pairs at 5.42 Å)", "energy_meV_per_magnetic_atom": 0}, {"order": "spins opposed in all of the Sc6–Zr pairs at 3.12 Å, all of the Sc1–Sc3 pairs at 3.18 Å, all of the Sc3–Sc6 pairs at 3.21 Å, none of the Sc3–Zr pairs at 3.40 Å and none of the Sc3–Sc3 pairs at 5.42 Å (0.3 μB on only 7/10 of the Sc)", "energy_meV_per_magnetic_atom": 2.6}, {"order": "spins opposed in all of the Sc1–Sc3 pairs at 3.18 Å, all of the Sc3–Sc6 pairs at 3.21 Å and none of the Sc3–Sc3 pairs at 5.42 Å (0.3 μB on only 7/10 of the Sc)", "energy_meV_per_magnetic_atom": 2.6}]}, "structure": {"cell": {"a": 9.965, "b": 7.673, "c": 10.092}, "sites": [["Sc", "2a", 0, 0, 0], ["Sc", "2a", 0, 0, 0.4479], ["Sc", "4c", 0.2282, 0, 0.2203], ["Sc", "4c", 0.2794, 0, 0.6551], ["Sc", "4d", 0, 0.2032, 0.7203], ["Sc", "4e", 0.5, 0.2087, 0.1574], ["Sc", "8f", 0.2595, 0.2096, 0.9358], ["Zr", "2b", 0.5, 0, 0.4232], ["Al", "2b", 0.5, 0, 0.879]], "relaxed_in": "r²SCAN", "starting_structure": "a calculated one from the Alexandria database"}, "ground_state": {"method": "r²SCAN", "program": "dft", "energy_above_hull_meV_per_atom": 72}, "notes_on_the_results": {"notes": ["By their coarse meshes of k-points, the list's energies can be several meV off.", "The polarisation is averaged over about 0.1 eV, and is negative since it favours the minority spin.", "The magnetic order is undecided, since the lowest states are too close to rank with confidence. One of them has opposed spins and no net moment, and the values are for another. Spins are parallel out to 3.16 Å, and opposed in all of the Sc3–Sc6 pairs at 3.21 Å and in none of the Sc3–Sc5 pairs at 3.22 Å. DFT often gives a metal weak moments that the real one lacks, so this one's may not be real.", "This is the lowest state found from 58 collinear starts. The list's distances and energies, per magnetic atom, are from rougher runs with fewer k-points, on the structure relaxed from parallel spins. Some spins of a parallel start turned over by themselves, so there is no relaxed parallel state to compare with. The list leaves out further states, from +4.1 up. The atoms that count as magnetic here are 64% of the Sc."]}}